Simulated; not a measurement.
{"formula": "VFe2Ni", "space_group": "R-3m", "property": "Bader charges", "method": {"name": "r²SCAN, with Bader's analysis of the density", "program": "our DFT code", "known_error": "In our tests on over 100 crystals, our DFT code's and VASP's mean charges of an element differed by 0.01 e in the median, and by about 0.3 e at most, in perchlorates, where our DFT code's match a calculation with all the electrons."}, "notes": ["Sites are numbered by element in the order of the structure's list, and are given only where an element's atoms differ by 0.05 e or more.", "A Bader charge is not an oxidation state: in a salt it's usually smaller, and in an alloy it also counts how the atoms share the space.", "Our own script averages the atoms' charges, and gives any maximum of the density on a bond between two like atoms of a non-metal or metalloid to those atoms.", "Electrons between the atoms, as in an electride, count as an atom's unless the density has a maximum there.", "The remaining notes are on the crystal's structure and ground state.", "r²SCAN puts the magnetic metals Cr, Fe and Co too low in energy beside many of their compounds, so one that has been made can seem unstable, most of all where that element is among its competing phases.", "r²SCAN can give a metal moments that are too large, or that the real one lacks, and can choose the wrong order."], "caution": "The crystal's structure or ground state is in some doubt; see the notes after the results.", "values": {"mean_charges_e": {"V": 0.96, "Fe": -0.22, "Ni": -0.52}, "charges_of_unlike_sites_e": {"V1": 1.01, "V2": 0.93}, "mean_basin_volumes_Å3": {"V": 9.9, "Fe": 12.3, "Ni": 12.3}}, "structure": {"cell": {"a": 5.048, "c": 19.135}, "sites": [["V", "3a", 0, 0, 0], ["V", "6c", 0, 0, 0.2257], ["Fe", "18h", 0.1646, 0.8354, 0.5567], ["Ni", "9e", 0.5, 0, 0]], "relaxed_in": "r²SCAN", "starting_structure": "a guess, made by putting other elements into another crystal's structure, and relaxing or resizing it with learned potentials"}, "ground_state": {"method": "r²SCAN", "program": "our DFT code", "energy_above_hull_meV_per_atom": 117, "magnetic_order": "ferrimagnetic"}, "notes_on_the_results": {"notes": ["The remaining notes are on the crystal's structure and ground state.", "Another structure of this formula, one from Alexandria in space group P4/mmm, lies 62 meV per atom below the crystal."]}, "run_times": {"this_property": ["Our DFT code, r²SCAN single point with Bader charges (12 atoms, 700 k-points, spin-polarised): 51 s on 16 vCPUs (Intel Xeon)."]}}